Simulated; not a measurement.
{"formula": "CsPbBr3", "space_group": "Pnma", "property": "Seebeck coefficient against doping and temperature", "of": {"carriers": "holes"}, "method": {"name": "Boltzmann equation at a constant relaxation time, on HSE06's bands with spin–orbit coupling, as our own script fitted them to its levels and r²SCAN's", "program": "The DFT code and BoltzTraP2 26.3.1", "known_error": "In our only tests with gaps over 1 eV in r²SCAN, on three oxides and TiCoSb, whose gaps reach 2.2 eV, it fell short of all 14 measured coefficients, typically by a third. Our checks add no k-points between the lines that a note describes, so a value can occasionally be off by several times what they show, above all where many bands cross near an edge, as in a supercell."}, "notes": ["Each mass is that of one parabolic band with as many holes and the same conductivity or Seebeck coefficient.", "The values without an axis are for grains of all orientations side by side.", "While one sign of carrier conducts, the coefficient depends on how the relaxation time changes with energy, and not on its length. The second set of values has scattering in proportion to the density of states, which in doped crystals missed measurements by more, nearly always falling short, and sometimes had the wrong sign.", "The highest power factor is sought among the dopings of 10¹⁷ to 10²¹ per cm³ that give the coefficient the carriers' own sign, and leave the Fermi level within 0.5 eV of the gap.", "Doping only moves the Fermi level in the static crystal's bands, which is crude at 10²¹ per cm³. Phonon drag and polarons are left out, and whether the crystal can be so doped or so heated isn't calculated.", "The remaining notes are on the crystal's structure and ground state.", "Without spin–orbit coupling, the gap in r²SCAN+rVV10 of a halide of Tl or Pb is typically about 10% too narrow.", "With spin–orbit coupling a gap in r²SCAN+rVV10 is usually too narrow, so it needn't be nearer the real one than the gap without."], "structure": {"cell": {"a": 9.678, "b": 4.562, "c": 16.691}, "sites": [["Cs", "4c", 0.088, 0.25, 0.171], ["Pb", "4c", 0.3379, 0.25, 0.9375], ["Br", "4c", 0.1969, 0.25, 0.7873], ["Br", "4c", 0.3373, 0.25, 0.5011], ["Br", "4c", 0.4684, 0.25, 0.1151]], "relaxed_in": "r²SCAN+rVV10", "starting_structure": "a calculated one from the Materials Project"}, "values": {"net_doping_per_cm3": [1e+18, 1e+19, 1e+20, 1e+21], "seebeck_coefficient_microvolt_per_K": {"300 K": [639, 442, 253, 102], "600 K": [733, 535, 338, 149], "900 K": [770, 571, 373, 177]}, "seebeck_coefficient_with_scattering_by_density_of_states_microvolt_per_K": {"300 K": [552, 355, 167, 50], "600 K": [678, 480, 286, 130], "900 K": [749, 551, 355, 178]}, "seebeck_coefficient_by_axis_microvolt_per_K": {"a": {"300 K": [641, 443, 254, 96], "600 K": [734, 536, 339, 152], "900 K": [773, 575, 377, 182]}, "b": {"300 K": [639, 442, 252, 101], "600 K": [729, 531, 334, 144], "900 K": [766, 567, 369, 173]}, "c": {"300 K": [638, 440, 254, 111], "600 K": [738, 539, 343, 154], "900 K": [771, 572, 374, 176]}}, "conductivity_over_relaxation_time_1e18_per_ohm_m_s": {"300 K": [0.013, 0.13, 1.2, 9.3], "600 K": [0.0089, 0.089, 0.87, 7.4], "900 K": [0.0071, 0.071, 0.7, 6.3]}, "conductivity_over_relaxation_time_by_axis_1e18_per_ohm_m_s": {"a": {"300 K": [0.013, 0.13, 1.3, 9.2], "600 K": [0.0089, 0.089, 0.87, 7.3], "900 K": [0.0072, 0.072, 0.71, 6.4]}, "b": {"300 K": [0.016, 0.16, 1.5, 11], "600 K": [0.01, 0.1, 1.0, 8.5], "900 K": [0.0081, 0.081, 0.8, 7.1]}, "c": {"300 K": [0.011, 0.11, 1.0, 7.7], "600 K": [0.0074, 0.074, 0.73, 6.3], "900 K": [0.006, 0.06, 0.59, 5.4]}}, "fermi_level_below_the_valence_band_top_eV": {"300 K": [-0.13, -0.07, 0.0, 0.09], "600 K": [-0.32, -0.2, -0.08, 0.06], "900 K": [-0.54, -0.36, -0.18, 0.02]}, "conductivity_mass_in_electron_masses": {"300 K": [2.1, 2.1, 2.3, 3.0], "600 K": [3.2, 3.2, 3.2, 3.8], "900 K": [4.0, 4.0, 4.0, 4.5]}, "seebeck_mass_in_electron_masses": {"300 K": [3.1, 3.1, 3.2, 3.7], "600 K": [3.2, 3.2, 3.2, 3.0], "900 K": [2.8, 2.8, 2.8, 2.6]}, "highest_power_factor_over_relaxation_time_1e10_W_per_m_K2_s": {"300 K": 11, "600 K": 17, "900 K": 20}, "doping_at_that_power_factor_per_cm3": {"300 K": 5e+20, "600 K": 7e+20, "900 K": 9e+20}, "seebeck_coefficient_at_that_power_factor_microvolt_per_K": {"300 K": 144, "600 K": 180, "900 K": 190}, "gap_of_these_bands_eV": 3.2}, "ground_state": {"method": "r²SCAN+rVV10", "program": "dft", "energy_above_hull_meV_per_atom": 0, "magnetic_order": "none"}, "notes_on_the_results": {"notes": ["The bands are r²SCAN's, corrected by a fit to HSE06's own levels at 34 k-points. Near the edges the fit misses a point that is left out of it by about 1 meV, on average.", "The bands have a gap of 3.20 eV.", "The sums count the calculated bands' states within 1.2 eV of the band edges, with BoltzTraP2's limit on the Fermi function's argument (fd._FD_XMAX) set to 60. For the second set, our script finds the mean squared velocity at each energy in bins of 0.005 meV, on up to eight randomly shifted k-meshes.", "BoltzTraP2 interpolated the bands from 648 k-points that symmetry leaves distinct, and misses further points near the edges by about 1 meV. The crystal's lattice planes lie up to 16.7 Å apart, so each k-point near a band edge was put on a line of 16 across the zone, at right angles to those planes. As a check, the sums were repeated with lines of half as many, and with a Fourier series that is smoother from one line to the next, each time with other random shifts. That changes the given tables of Seebeck coefficients and conductivities by 3% or less, with a coefficient's size taken as at least 86 μV/K and at most 500.", "The remaining notes are on the crystal's structure and ground state.", "Another structure of this formula, a measured one (COD 4510745) in space group Pnma too but with its atoms arranged differently, lies 14 meV per atom above the crystal."]}, "run_times": {"this_property": ["r²SCAN single point (20 atoms, 16 k-points): 17 s on 4 vCPUs (AMD EPYC).", "r²SCAN single point (20 atoms, 60 k-points): 11 s on 16 vCPUs (AMD EPYC).", "r²SCAN single point with band energies, 4 runs (20 atoms, 16 k-points): from 10 s (bands at 16 k-points) to 13 s (bands at 32 k-points) on 16 vCPUs (AMD EPYC), summing to 48 s.", "r²SCAN+SOC single point with band energies, 6 runs (20 atoms, 16 k-points): from 31 s (bands at 4 k-points) to 1.9 min (bands at 49 k-points) on 16 vCPUs, summing to 6.9 min.", "Gaussian-process model of a hybrid's correction to the bands, 3 runs: 1 to 2 s each on 4 vCPUs (AMD EPYC), summing to 5 s.", "HSE06+SOC single point with band energies, 3 runs (20 atoms, 6 k-points, light settings): from 91 s to 3.9 min (both of those: bands at 9 k-points) on 32 vCPUs, summing to 7.9 min.", "r²SCAN+SOC single point with band energies, 6 runs (20 atoms, 16 k-points, bands at 78 k-points): 94 s to 7.5 min each on 16 vCPUs (Intel Xeon), summing to 26 min.", "BoltzTraP2, band interpolation and Boltzmann transport, 3 runs (20 atoms, 15 bands): from 14 s (343 irreducible k-points) to 27 s (648 irreducible k-points) on 4 vCPUs (AMD EPYC), summing to 66 s.", "Together these used 13 vCPU-hours."]}}